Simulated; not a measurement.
{"formula": "CaPd2PtB", "space_group": "P4mm", "property": "plasma frequency and Fermi velocity", "method": {"name": "r²SCAN", "program": "The DFT code and BoltzTraP2 26.3.1", "known_error": "In our tests on 28 metals, its plasma frequencies missed the measured ones by 13% in the median and were mostly too high, most of all in the magnets Fe and FeSn, at 1.7 and 2.6 times the measured."}, "notes": ["BoltzTraP2 interpolated the bands from 245 irreducible k-points. The sums over the Fermi surface are at 300 K, without spin–orbit coupling. The plasma frequency is Drude's, unscreened. All electrons are taken to have one mean free path λ, which isn't calculated. Correlations that make electrons heavier are left out."], "structure": {"cell": {"a": 4.038, "c": 4.801}, "sites": [["Ca", "1a", 0, 0, 0], ["Pd", "2c", 0.5, 0, 0.4893], ["Pt", "1b", 0.5, 0.5, 0.8955], ["B", "1b", 0.5, 0.5, 0.3133]], "relaxed_in": "r²SCAN", "starting_structure": "a calculated one, made by putting other elements into a structure from the Materials Project or the Crystallography Open Database and relaxing it with the learned potential PET-OMat"}, "values": {"plasma_frequency_eV": 4.88, "rms_fermi_velocity_1e5_m_per_s": 7.26, "resistivity_times_mean_free_path_1e-16_ohm_m2": 15.5, "lowest_plasma_frequency_eV": 4.07, "highest_plasma_frequency_eV": 6.18, "resistivity_times_mean_free_path_along_best_axis_1e-16_ohm_m2": 9.47, "resistivity_times_mean_free_path_along_worst_axis_1e-16_ohm_m2": 22.8}, "ground_state": {"method": "r²SCAN", "program": "dft", "energy_above_hull_meV_per_atom": 37, "magnetic_order": "none"}, "notes_on_the_results": {"notes": ["The plasma frequency is 4.07 eV in the ab plane and 6.18 along c, with a root mean square of 4.88. On their own k-mesh, these sums have 0.27 states per eV and atom at the Fermi level.", "The resistivity times λ is 22.8 × 10⁻¹⁶ Ω m² in the ab plane and 9.47 along c, with a harmonic mean of 15.5."]}, "run_times": {"this_property": ["r²SCAN single point with band energies, 3 runs (5 atoms, 588 k-points): from 14 s (bands at 100 k-points) to 24 s (bands at 320 k-points) on 4 vCPUs (AMD EPYC), summing to 54 s.", "BoltzTraP2, band interpolation and Boltzmann transport, 2 runs (5 atoms, 3 bands): 7 s (100 irreducible k-points) and 7 s (245 irreducible k-points) on 4 vCPUs (AMD EPYC).", "Together these used 4.5 vCPU-minutes."]}}